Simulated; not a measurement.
{"formula": "C13H9ClN2O4", "space_group": "P-1", "property": "effective masses", "method": {"name": "r²SCAN+rVV10 without spin–orbit coupling or phonons, as the bare bands' conductivity masses, averaged over each edge's carriers at 300 K", "program": "The DFT code and BoltzTraP2 26.3.1"}, "notes": ["A carrier's mass is the harmonic mean over directions.", "The distance to the next band is the least at one k-point, among the states within 0.1 eV of the edge.", "A density-of-states mass gives the effective density of states at 300 K, and can lie under the conductivity mass where a band isn't parabolic.", "Values are capped at 50 mₑ. A heavier mass is only rough, and the interpolation's noise can make it far too light.", "Coordinates of k are in the reciprocal axes of the conventional cell.", "The remaining notes are on the crystal's structure and ground state.", "In a crystal of molecules, the gap in r²SCAN+rVV10 was typically 35 to 45% narrower than by G₀W₀ in our tests."], "structure": {"cell": {"a": 7.336, "b": 9.003, "c": 9.406, "alpha": 98.13, "beta": 105.37, "gamma": 103.6}, "sites": [["C", "2i", 0.0266, 0.2055, 0.1714], ["C", "2i", 0.0467, 0.3382, 0.2769], ["C", "2i", 0.0451, 0.5469, 0.7593], ["C", "2i", 0.09, 0.8186, 0.9784], ["C", "2i", 0.1594, 0.5727, 0.9083], ["C", "2i", 0.1807, 0.7056, 0.0141], ["C", "2i", 0.238, 0.9903, 0.5651], ["C", "2i", 0.2626, 0.8727, 0.4655], ["C", "2i", 0.2921, 0.1266, 0.8359], ["C", "2i", 0.3148, 0.0041, 0.7188], ["C", "2i", 0.3505, 0.559, 0.1327], ["C", "2i", 0.3648, 0.7705, 0.521], ["C", "2i", 0.4389, 0.7881, 0.6757], ["H", "2i", 0.0287, 0.4444, 0.6764], ["H", "2i", 0.1023, 0.1212, 0.2072], ["H", "2i", 0.1061, 0.9206, 0.0616], ["H", "2i", 0.1618, 0.0735, 0.5272], ["H", "2i", 0.2001, 0.8593, 0.3448], ["H", "2i", 0.2599, 0.3731, 0.9364], ["H", "2i", 0.3879, 0.6784, 0.4464], ["H", "2i", 0.4731, 0.9136, 0.884], ["H", "2i", 0.4844, 0.2885, 0.2707], ["O", "2i", 0.1776, 0.2036, 0.7866], ["O", "2i", 0.2978, 0.6987, 0.1519], ["O", "2i", 0.3897, 0.1405, 0.9709], ["O", "2i", 0.4535, 0.5224, 0.2368], ["N", "2i", 0.2667, 0.4858, 0.9846], ["N", "2i", 0.4138, 0.9039, 0.7683], ["Cl", "2i", 0.1954, 0.3623, 0.4609]], "relaxed_in": "r²SCAN+rVV10", "starting_structure": "a measured one from the Crystallography Open Database"}, "values": {"electron_mass_mₑ": 10, "electron_masses_by_direction_mₑ": {"at 4° from c": 4.0, "at 7° from [1−10]": 32, "at 16° from [110]": "over 50"}, "electron_density_of_states_mass_mₑ": 9.0, "effective_density_of_conduction_states_at_300_K_per_cm3": 6.8e+20, "conduction_bottom_at": "zone-boundary point k = (0.5, 0, 0)", "distance_to_the_next_conduction_band_eV": 0.04, "hole_mass_mₑ": 24, "hole_masses_by_direction_mₑ": {"at 22° from the normal to the bc plane": 14, "at 18° from [11−1]": 29, "at 15° from the normal to the ac plane": "over 50"}, "hole_density_of_states_mass_mₑ": 11, "effective_density_of_valence_states_at_300_K_per_cm3": 9.6e+20, "valence_top_at": "zone-boundary point k = (0.5, −0.5, 0)", "distance_to_the_next_valence_band_eV": 0.04}, "ground_state": {"method": "r²SCAN+rVV10", "program": "dft", "energy_above_hull_meV_per_atom": 249, "magnetic_order": "none"}, "notes_on_the_results": {"notes": ["Electrons, whose edge lies at the zone-boundary point k = (0.5, 0, 0): 3.99 mₑ at 4° from c, 32.4 at 7° from [1−10] and 72 at 16° from [110], with a harmonic mean of 10.2. Their density-of-states mass, with all bands and valleys, is 9.03 mₑ. At the edge's own wavevector, the next band lies 0.24 eV higher. Among the states within 0.1 eV of the edge, that vertical distance falls to about 0.04 eV.", "Holes, whose edge lies at the zone-boundary point k = (0.5, −0.5, 0): 13.5 mₑ at 22° from the normal to the bc plane, 28.8 at 18° from [11−1] and 65 at 15° from the normal to the ac plane, with a harmonic mean of 24.1. Their density-of-states mass, with all bands and valleys, is 11.3 mₑ. At the edge's own wavevector, the next band lies 0.16 eV lower. Among the states within 0.1 eV of the edge, that vertical distance falls to about 0.04 eV.", "The remaining notes are on the crystal's structure and ground state.", "Its volume ends 7% smaller than in the measured structure from which it began. The calculation leaves out thermal and zero-point expansion."], "on_the_method": {"known_error": "We have no test on crystals of molecules or on bands as narrow as its electrons' and holes', whose masses depend strongly on the functional, and whose real carriers often hop as small polarons."}}, "run_times": {"this_property": ["r²SCAN+rVV10 single point with band energies, 5 runs (58 atoms, 18 k-points): from 21 s (bands at 50 k-points) to 59 s (bands at 113 k-points) on 16 vCPUs, summing to 3.0 min.", "BoltzTraP2, band interpolation and Boltzmann transport (58 atoms, 4 bands, 423 irreducible k-points): 4 s on 4 vCPUs (AMD EPYC).", "Together these used 49 vCPU-minutes."]}}